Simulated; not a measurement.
{"formula": "Na5V7O14", "space_group": "P1", "property": "orbital make-up of the electronic states", "method": {"name": "r²SCAN+U (U = 1 eV on V), with Löwdin's projections of the states", "program": "our DFT code", "known_error": "In our tests on eleven compounds of Cr to Ni, VASP's U, which acts on other orbitals than our DFT code's, gave the d states 1 to 9 points more of the valence edge, in one made the lowest empty state another band's, and moved the d states' centre up by up to 0.4 eV and the anion's p down by up to 0.6 in the five where those were compared, while another choice of orbitals often changes a share by 10 to 60% of itself."}, "notes": ["Our DFT code projects the states on free atoms' orbitals, made orthogonal by Löwdin's method, and our own script averages over energy, so counts and shares are approximate.", "A shell's centre is the mean energy of the middle 80% of its filled states, over all its element's atoms, and its marks are the means around their 10% and 90% points. Its count includes its share of the bonds, so a formally empty shell has one too.", "What a shell has below the lowest energy that is counted, as in the 2s bands of N, O and F, is left out, so its count can be short.", "Energies are from the valence-band top, and states are counted down to −12 eV. A shell may have gaps between its marks, so its centre is a mean and needn't be a level. Weight in a distant band can pull a mark far out, and the centre too.", "The U lowers the filled states of the shell that it acts on and raises the empty ones, so these figures depend on its size.", "The shares of the highest filled and the lowest empty state are means over any states that are degenerate with them. Those within 0.3 eV can differ, since a flatter band nearby can outweigh that state.", "The rest of the states lies in shells that aren't named, such as most elements' outer s, or in no orbital, as between the atoms. Most metals' empty p shells aren't projected on, so their neighbours' counts and shares take in part of that weight.", "The remaining notes are on the crystal's structure and ground state.", "In our tests on oxides, the gap in r²SCAN with a U missed measured ones by 0.5 eV on average, and was about as often too wide as too narrow.", "r²SCAN+U can choose the wrong magnetic order, or give one to a crystal that really has none.", "With a U, an order of the d orbitals can distort a crystal far more than it really does."], "caution": "The crystal's structure or ground state is in some doubt; see the notes after the results.", "values": {"filled_shells": {"V 3d": {"electrons_per_atom": 3.1, "centre_eV": -3.11, "lower_mark_eV": -6.1, "upper_mark_eV": -0.3}, "O 2p": {"electrons_per_atom": 5.0, "centre_eV": -4.48, "lower_mark_eV": -6.1, "upper_mark_eV": -2.8}}, "shares_within_0.3_eV_of_the_valence_band_top_percent": {"V 3d": 74, "O 2p": 24, "the rest": 2}, "shares_within_0.3_eV_of_the_conduction_band_bottom_percent": {"V 3d": 81, "O 2p": 16, "the rest": 2}, "shares_of_the_highest_filled_state_percent": {"V 3d": 71, "O 2p": 27, "the rest": 2}, "shares_of_the_lowest_empty_state_percent": {"V 3d": 84, "O 2p": 14, "the rest": 2}, "other_spins_edge_below_the_valence_band_top_eV": 2.46, "other_spins_edge_above_the_conduction_band_bottom_eV": 0.8, "top_and_bottom_have_opposite_spins": false}, "structure": {"cell": {"a": 5.188, "b": 7.021, "c": 8.147, "alpha": 92.59, "beta": 100.5, "gamma": 95.83}, "sites": [["Na", "1a", 0, 0, 0], ["Na", "1a", 0.143, 0.3088, 0.3064], ["Na", "1a", 0.2917, 0.5875, 0.5855], ["Na", "1a", 0.5675, 0.1548, 0.1521], ["Na", "1a", 0.8459, 0.7193, 0.7183], ["V", "1a", 0.0713, 0.1526, 0.6526], ["V", "1a", 0.2099, 0.4459, 0.9394], ["V", "1a", 0.3611, 0.7245, 0.2191], ["V", "1a", 0.4987, 0.0123, 0.5102], ["V", "1a", 0.64, 0.2936, 0.7952], ["V", "1a", 0.7783, 0.5796, 0.0812], ["V", "1a", 0.9228, 0.872, 0.3714], ["O", "1a", 0.0345, 0.6284, 0.3048], ["O", "1a", 0.104, 0.6852, 0.9866], ["O", "1a", 0.1628, 0.8945, 0.5888], ["O", "1a", 0.2525, 0.9823, 0.2831], ["O", "1a", 0.3128, 0.198, 0.8867], ["O", "1a", 0.386, 0.2632, 0.5709], ["O", "1a", 0.4451, 0.4671, 0.162], ["O", "1a", 0.5362, 0.5481, 0.8596], ["O", "1a", 0.6089, 0.7607, 0.451], ["O", "1a", 0.6828, 0.8366, 0.1446], ["O", "1a", 0.7477, 0.0424, 0.7301], ["O", "1a", 0.8311, 0.1151, 0.4138], ["O", "1a", 0.8933, 0.3255, 0.0277], ["O", "1a", 0.9706, 0.408, 0.7181]], "relaxed_in": "r²SCAN+U (U = 1 eV on V)", "starting_structure": "a calculated one from the Materials Project"}, "ground_state": {"method": "r²SCAN+U", "program": "our DFT code", "energy_above_hull_meV_per_atom": 17, "magnetic_order": "ferromagnetic", "kind_of_order_is_decided_in_this_method": false}, "notes_on_the_results": {"notes": ["The remaining notes are on the crystal's structure and ground state.", "The crystal's relaxation began in space group P-1 with 26 atoms in the primitive cell, and didn't keep that symmetry.", "The magnetic order is undecided, since the lowest states are too close to rank with confidence.", "The gap depends on the order: in r²SCAN+U and on the same k-points, another state, with opposed spins and no net moment, has a gap that is 0.18 eV wider.", "The electrons with a U may settle in several states, and this is the lowest that a search found in this cell."]}, "run_times": {"this_property": ["Our DFT code, r²SCAN+U single point with density of states (26 atoms, 120 k-points, 616-point k-mesh for the density of states, spin-polarised): 13 min on 16 vCPUs (Intel Xeon)."]}}